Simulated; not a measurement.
{"formula": "Ag2SnTeSe2", "space_group": "Cmc2_1", "property": "point defect", "of": {"defect": "Se vacancy"}, "method": {"name": "HSE06 supercell at one k-point, with the atoms held where r²SCAN+rVV10 left them after a search in PBEsol, and corrected for its size", "program": "VASP 6.6.1, with our DFT code for the band gap and the permittivities, and pydefect 0.10.1 for the correction", "known_error": "Seven anion vacancies' levels were 0.5 eV from measured ones on average."}, "notes": ["The remaining notes are on the crystal's structure and ground state.", "The ground state's two gaps alone don't show whether spin–orbit coupling has inverted the bands.", "r²SCAN+rVV10 puts Cu's and Ag's filled d levels too high, so such a compound's gap is typically 0.6 to 1.1 eV too narrow, and can close."], "caution": "Some of these results are doubtful; see the notes after them.", "structure": {"cell": {"a": 12.781, "b": 7.557, "c": 7.246}, "sites": [["Ag", "8b", 0.1724, 0.1549, 0], ["Sn", "4a", 0, 0.3161, 0.4534], ["Te", "4a", 0, 0.3271, 0.8446], ["Se", "8b", 0.1682, 0.1672, 0.3611]], "relaxed_in": "r²SCAN+rVV10", "starting_structure": "a calculated one from the Alexandria database"}, "values": {"host_band_gap_eV": 0.75, "stable_charges": [0], "further_charges_may_be_stable": true, "transition_levels": []}, "ground_state": {"method": "r²SCAN+rVV10", "program": "our DFT code", "energy_above_hull_meV_per_atom": 61, "magnetic_order": "none"}, "notes_on_the_results": {"notes": ["Charges from +2 to 0 were calculated, in a supercell of 48 atoms whose images lie 10.5 Å apart. There, at one mean-value k-point, away from Γ, VASP relaxed six defect structures with PBEsol, and then, with r²SCAN+rVV10, the best at each charge that the defect held. A relaxation stops, often at its first step in the second functional, once it is predicted to gain under 4 meV more in the first or 8 meV in the second, and that gain is counted. One that runs out of steps may have up to 50 meV left. The size correction (after Kumagai and Oba) uses a static permittivity of 10.7 to 12.9 by axis, from our DFT code's perturbation theory with r²SCAN. That functional gives this crystal a direct gap of only 0.27 eV, so the permittivity is a rough one, from a coarse k-mesh that avoids the points of high symmetry.", "VASP then ran HSE06 on one of the defect's structures and on the perfect cell, with the atoms held. Those are the states that were stable in r²SCAN or might become so, and the hybrid hasn't tested any other charge. The valence-band top is the perfect cell's highest level, moved by r²SCAN's step from its k-point to the true top, and the gap of 0.7 eV is HSE06's by our DFT code. These values leave out spin–orbit coupling, which narrows the ground state's gap by 0.09 eV.", "The defect is neutral at every Fermi level, with no level found in the gap. No positive state was found to be stable in the gap. No negative state was found to be stable in the gap.", "Counting from the valence-band top, the study from r²SCAN+rVV10's energies, in the same gap, has no level in the gap.", "At a charge of 0, its nearest Sn (at first 2.52 Å away) moves about 0.6 Å inwards, and its 3 nearest Ag (at first 2.63 Å away) move about 0.75 Å outwards.", "No run was made at a negative charge, since the search stops where PBEsol shows no level of the defect's own for more electrons, so such a state isn't ruled out."]}, "run_times": {"this_property": ["Our DFT code, r²SCAN single point, 2 runs (12 atoms): 8 s (36 k-points) and 26 s (5×5×5 k-mesh) on 4 vCPUs.", "Our DFT code, r²SCAN single point with band energies, 3 runs (12 atoms, 72 k-points): from 17 s (bands at 4 k-points) to 1.8 min (bands at 76 k-points) on 4 vCPUs (Intel Xeon), summing to 2.4 min.", "Our DFT code, HSE06 single point with band energies, 2 runs (12 atoms, 60 k-points): 3.6 min (bands at 2 k-points) and 4.6 min (bands at 5 k-points) on 16 vCPUs (AMD EPYC).", "Our DFT code, HSE06 single point (12 atoms, 60 k-points): 3.1 min on 16 vCPUs (AMD EPYC).", "Our DFT code, r²SCAN single point with band energies (12 atoms, 64 k-points, bands at 4 k-points): 22 s on 4 vCPUs (AMD EPYC).", "Our DFT code, r²SCAN DFPT permittivity and Born charges with their ground state (12 atoms, 3×3×3 k-mesh): 4.0 min on 16 vCPUs (AMD EPYC).", "Our DFT code, r²SCAN DFPT Γ-point phonons with their ground state (12 atoms, 3×3×3 k-mesh): 17 min on 16 vCPUs (AMD EPYC).", "pydefect, finite-size charge corrections, 3 runs: 2 to 3 s each on 4 vCPUs (AMD EPYC), summing to 8 s.", "Its runs, timed or not, include those on the perfect crystal, and the semilocal search for the defect's structures."]}}